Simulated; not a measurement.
{"formula": "Cu2MgGeTe4", "space_group": "I-42m", "property": "self-trapping of a carrier as a small polaron", "of": {"carrier": "hole"}, "method": {"name": "r²SCAN+rVV10 supercell at one k-point, searched from several distortions in PBEsol, with the carrier's self-interaction avoided by taking its energy from an orbital of the distorted, neutral cell and its forces from a run with a twentieth of it", "program": "VASP 6.6.1, with our DFT code for the permittivities", "known_error": "In 34 cases in oxides and halides, of which only three were free holes, it agreed with measurement on whether a carrier traps itself."}, "notes": ["A starting distortion around a single atom was calculated for Cu and Te, and for no other element.", "The values leave out spin–orbit coupling.", "The remaining notes are on the crystal's structure and ground state.", "The ground state's two gaps alone don't show whether spin–orbit coupling has inverted the bands.", "r²SCAN+rVV10 puts Cu's and Ag's filled d levels too high, so such a compound's gap is typically 0.6 to 1.1 eV too narrow, and can close.", "With spin–orbit coupling a gap in r²SCAN+rVV10 is usually too narrow, unless the bands are inverted, so it needn't be nearer the real one than the gap without."], "structure": {"cell": {"a": 6.142, "c": 11.887}, "sites": [["Cu", "4d", 0, 0.5, 0.25], ["Mg", "2a", 0, 0, 0], ["Ge", "2b", 0, 0, 0.5], ["Te", "8i", 0.2379, 0.2379, 0.3636]], "relaxed_in": "r²SCAN+rVV10", "starting_structure": "a calculated one from the Alexandria database"}, "values": {"trapping_energy_eV": 0.0}, "ground_state": {"method": "r²SCAN+rVV10", "program": "our DFT code", "energy_above_hull_meV_per_atom": 31, "magnetic_order": "none"}, "notes_on_the_results": {"notes": ["The supercell has 48 atoms, and its images lie 11.4 Å apart. In that cell, at one mean-value k-point, away from Γ, VASP relaxed four starting distortions with PBEsol, in which none bound the hole, and then the likeliest of them with r²SCAN+rVV10. In r²SCAN+rVV10, at that k-point, the undistorted cell's highest filled orbital is 50% on Cu and 47% on Te, counting only what lies within spheres about the atoms.", "No self-trapped hole was found. From the likeliest starting structure it spread too far to count as localised in both functionals, even when the forces that it exerts on the atoms were artificially increased. So the trapping energy is given as 0. A large polaron, wider than the cell, isn't ruled out."]}, "run_times": {"this_property": ["Our DFT code, r²SCAN single point, 2 runs (8 atoms): 12 s (75 k-points) and 17 s (200 k-points) on 4 vCPUs (Intel Xeon 6975P-C).", "Our DFT code, r²SCAN single point with band energies, 2 runs (8 atoms, 5×5×5 k-mesh): 22 s (bands at 7 k-points) and 72 s (bands at 70 k-points) on 4 vCPUs.", "Our DFT code, r²SCAN DFPT permittivity and Born charges with their ground state (8 atoms, 32 k-points): 7.1 min on 4 vCPUs (Intel Xeon 6975P-C).", "Our DFT code, r²SCAN DFPT Γ-point phonons with their ground state (8 atoms, 32 k-points): 16 min on 4 vCPUs (AMD EPYC 9R45)."]}}